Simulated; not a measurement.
{"formula": "ScZr2P", "space_group": "Cmcm", "property": "electric field gradients and quadrupole couplings", "method": {"name": "r²SCAN", "program": "dft", "known_error": "In our tests on 74 crystals, none a known magnet or with a U, 83 quadrupole couplings lay typically 10% from the measured ones, but small ones can be far off, and in four salts with nearly degenerate d orbitals Fe's Mössbauer splittings were mostly 1.6 to 3 times too large."}, "notes": ["The gradients are for atoms at rest. Vzz is the tensor's principal value of largest size. A coupling is the size of eQVzz/h, for the isotope's tabulated quadrupole moment Q (Stone, IAEA, INDC(NDS)-0833, 2021).", "The gradients are those of the magnetic state, whose order, uneven filling of the orbitals or slight distortion can give a site a gradient or an asymmetry that the structure's symmetry forbids. Where it makes a site's atoms differ, the largest is given. An NQR line leaves out the hyperfine field of that order, which would split it.", "The remaining notes are on the crystal's structure and ground state.", "r²SCAN can give a metal moments that are too large, or that the real one lacks, and can choose the wrong order."], "caution": "Some of these results are doubtful; see the notes after them.", "values": {"sites": {"Sc": {"Vzz_1e21_V_per_m2": -2.35, "asymmetry": 0.84, "Vzz_axis": "along a", "isotope": "45Sc", "quadrupole_coupling_size_MHz": 12.5, "highest_NQR_line_MHz": 2.48}, "Zr": {"Vzz_1e21_V_per_m2": 1.53, "asymmetry": 0.5, "isotope": "91Zr", "quadrupole_coupling_size_MHz": 6.52, "highest_NQR_line_MHz": 1.87}, "P": {"Vzz_1e21_V_per_m2": -1.81, "asymmetry": 0.99}}}, "structure": {"cell": {"a": 3.589, "b": 10.724, "c": 8.409}, "sites": [["Sc", "4c", 0, 0.0688, 0.25], ["Zr", "8f", 0, 0.3608, 0.0465], ["P", "4c", 0, 0.7652, 0.25]], "relaxed_in": "r²SCAN", "starting_structure": "a calculated one from the Alexandria database"}, "ground_state": {"method": "r²SCAN", "program": "dft", "energy_above_hull_meV_per_atom": 35, "magnetic_order": "antiferromagnetic"}, "notes_on_the_results": {"notes": ["At Zr and P, a coarser mesh of k-points may change the gradient by up to a quarter, or by 0.04 × 10²¹ V/m² where it is small.", "Where the asymmetry is near 1, Vzz's sign and axis say little."]}, "run_times": {"this_property": ["r²SCAN single point with electric field gradients, 2 runs (8 atoms, spin-polarised): 81 s (1,080 k-points) and 2.4 min (2,430 k-points) on 16 vCPUs (AMD EPYC)."]}}